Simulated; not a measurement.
{"formula": "MgRuIrSi", "space_group": "F-43m", "property": "optical response and colour of a metal", "method": {"name": "r²SCAN", "program": "dft", "known_error": "In our tests on 21 metals, its reflectance near 633 nm missed the measured one by 4 percentage points in the median, but by 19 to 28 in copper, TiN and AuAl₂, and in an earlier test by 38 in VN."}, "notes": ["The spectrum is that of independent particles, without local fields or spin–orbit coupling. The free electrons' damping isn't calculated, but taken as 0.1 eV. The transitions between bands are smeared by 0.1 eV, and their lifetimes, which would smooth peaks and dips, are left out.", "A reflectance is a flat surface's at normal incidence, and the colour is that of its mirror reflection in daylight. They and ε are means over polarisations. The film is free-standing and has that mean ε, and the sunlight is AM1.5G. The sphere is far smaller than the wavelength, and a value for a range is a mean over photon energy. The dip is the lowest clear local minimum from 390 to 750 nm, and its place is only rough.", "The lowest plasmon is taken as the first energy at which ε₁ rises through zero with an ε₂ under 2, or under 5 if that zero is sharp. The strongest peak of energy loss can lie far higher. Over 8 eV ε₁ often grazes zero, so the plasmon can be many eV wide, and another zero could have counted. Its energy hasn't been tested against measurement."], "values": {"unscreened_plasma_energy_of_free_electrons_eV": 6.64, "lowest_plasmon_eV": 21.06, "interband_onset_eV": null, "reflectance_percent": {"450 nm": 43, "550 nm": 37, "633 nm": 29, "650 nm": 27}, "permittivity_at_633_nm": {"ε1": 5.1, "ε2": 6.6}, "dip_in_reflectance": {"wavelength_nm": 680, "reflectance_percent": 26}, "interband_ε2": {"0.5 eV": 18, "0.75 eV": 5.6, "1 eV": 3.0, "1.25 eV": 2.0, "1.5 eV": 2.5, "2 eV": 6.6, "3 eV": 10, "5 eV": 8.1}, "colour_CIELAB": {"L*": 67, "a*": -5, "b*": -7, "C*": 9}, "sunlight_absorbed_by_an_opaque_piece_percent": 43, "daylight_through_a_10_nm_film_percent": 40, "absorption_of_a_small_sphere_in_water_um2_per_um3": {"400 to 700 nm": 15, "700 to 1350 nm": 14}, "mean_interband_ε2_from_800_to_2500_nm": 4.6}, "structure": {"cell": {"a": 5.955}, "sites": [["Mg", "4a", 0, 0, 0], ["Ru", "4c", 0.25, 0.25, 0.25], ["Ir", "4d", 0.75, 0.75, 0.75], ["Si", "4b", 0.5, 0.5, 0.5]], "relaxed_in": "r²SCAN", "starting_structure": "a calculated one from the Alexandria database"}, "ground_state": {"method": "r²SCAN", "program": "dft", "energy_above_hull_meV_per_atom": 21, "magnetic_order": "none"}, "notes_on_the_results": {"notes": ["The mean ε₁ first rises through zero at 1.70 eV, but with an ε₂ of 4.8 that is too damped to count as a plasmon. With such a loss a zero counts only if its width is under a fifth of its energy, and this one's width is 0.43 eV. The lowest zero that is sharp, or has little loss, is the plasmon at 21.06 eV.", "Up to 8 eV, the mean ε₂ of the transitions between bands has local peaks of 14 at 2.6 eV, 15 at 3.8 eV and 11 at 6.5 eV. It is already over 1 at 0.3 eV, the lowest energy that is looked at, so no onset is given. A clear window, in which it stays under 1 just above the plasmon, is looked for only where the plasmon lies under 5 eV.", "Between 0.5 and 5 eV, a small sphere of it in water absorbs with its most prominent peak at 1.56 eV, where its cross-section for each volume is 41 μm² per μm³ and ε is −3.5 + 4.1i. The sphere's plasmon needs ε₁ near −3.5 and a small ε₂."]}, "run_times": {"this_property": ["r²SCAN single point with independent-particle optics (4 atoms, 10×10×10 k-mesh, 52 bands, k·p interpolation between the k-points): 14 s on 4 vCPUs (AMD EPYC)."]}}